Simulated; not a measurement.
{"formula": "Nb4VGa3", "space_group": "I4/mcm", "property": "magnetic ground state among collinear orders", "method": {"name": "r²SCAN", "program": "dft", "known_error": "On metals of V to Ni other than oxides and halides in our tests, it told rightly whether a magnet has a net moment or is an antiferromagnet in 82 of 96, made strong magnets' net moments 14% too large on average, and gave moments to 13 of 22 that have no magnetic order. Its competing phases and elements may have used any of our builds. Put on one zero, their energies agreed within 0.13 meV per atom in nine of ten, but about one magnetic run in fifty ended in another state."}, "notes": ["The moments are spins alone, and a site's is that within a sphere whose radius is about 0.4 of its atom's shortest bond.", "Plain r²SCAN's moments in the antiferromagnetic metals that we tested were about right where the measured ones are large, but 1 to 2 μB too high where those are about 2 μB or less. Plain r²SCAN also gives moments, small or large, to many metals that have no magnetic order."], "caution": "Some of these results are doubtful; see the notes after them.", "structure": {"cell": {"a": 10.194, "c": 4.999}, "sites": [["Nb", "16k", 0.0792, 0.2223, 0], ["V", "4b", 0, 0.5, 0.25], ["Ga", "4a", 0, 0, 0.25], ["Ga", "8h", 0.1581, 0.6581, 0]], "relaxed_in": "r²SCAN", "starting_structure": "a calculated one from the Alexandria database"}, "values": {"magnetic_order": "antiferromagnetic", "kind_of_order_is_decided_in_this_method": true, "net_moment_μB_per_formula_unit": 0.0, "site_moments_μB": {"V": [0.94, -0.94]}, "list_of_orders": [{"order": "the ground state's order (spins opposed in all of the V–V pairs at 2.50 Å and half at 7.20 Å)", "energy_meV_per_magnetic_atom": -30}, {"order": "spins opposed in all of the V–V pairs at 2.50 Å and none at 7.20 Å", "energy_meV_per_magnetic_atom": -28}, {"order": "spins opposed in all of the V–V pairs at 2.50 Å and all at 7.20 Å", "energy_meV_per_magnetic_atom": -25}, {"order": "no moments", "energy_meV_per_magnetic_atom": 0}]}, "ground_state": {"method": "r²SCAN", "program": "dft", "energy_above_hull_meV_per_atom": 19}, "notes_on_the_results": {"notes": ["By their coarse meshes of k-points, the list's energies can be several meV off.", "Spins are opposed in all of the V–V pairs at 2.50 Å. Only some starts reach its moments, and DFT often gives such a metal moments that the real one lacks, so this one's may not be real.", "This is the lowest state found from ten collinear starts. The list's distances and energies, per V, are from rougher runs with fewer k-points, on the structure relaxed from parallel spins. With the two compared states relaxed and with the full k-points, this state lies 32 meV per V below the state without moments."]}}